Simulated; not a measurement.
{"formula": "Mn2NbTe3", "space_group": "P2_1/m", "property": "Bader charges", "method": {"name": "r²SCAN+rVV10, with Bader's analysis of the density", "program": "our DFT code", "known_error": "In our tests on over 100 crystals, our DFT code's and VASP's mean charges of an element differed by 0.01 e in the median, and by about 0.3 e at most, in perchlorates, where our DFT code's match a calculation with all the electrons."}, "notes": ["Sites are numbered by element in the order of the structure's list, and are given only where an element's atoms differ by 0.05 e or more.", "A Bader charge is not an oxidation state: in a salt it's usually smaller, and in an alloy it also counts how the atoms share the space.", "Our own script averages the atoms' charges, and gives any maximum of the density on a bond between two like atoms of a non-metal or metalloid to those atoms.", "The values leave out spin–orbit coupling.", "The remaining notes are on the crystal's structure and ground state.", "The ground state's band edges weren't searched for again with spin–orbit coupling, so its gap with that may be too wide. The ground state's two gaps alone don't show whether spin–orbit coupling has inverted the bands.", "r²SCAN+rVV10 can choose the wrong magnetic order, or give one to a crystal that really has none."], "caution": "The crystal's structure or ground state is in some doubt; see the notes after the results.", "structure": {"cell": {"a": 7.523, "b": 4.209, "c": 10.45, "beta": 104.65}, "sites": [["Mn", "2e", 0.0641, 0.25, 0.4255], ["Mn", "2e", 0.6113, 0.25, 0.0885], ["Nb", "2e", 0.1567, 0.25, 0.6909], ["Te", "2e", 0.5452, 0.25, 0.8205], ["Te", "2e", 0.7232, 0.25, 0.4803], ["Te", "2e", 0.9777, 0.25, 0.1638]], "relaxed_in": "r²SCAN+rVV10", "starting_structure": "a calculated one from the Alexandria database"}, "values": {"mean_charges_e": {"Mn": 0.65, "Nb": 0.97, "Te": -0.76}, "charges_of_unlike_sites_e": {"Mn1": 0.48, "Mn2": 0.82, "Te1": -0.83, "Te2": -0.68, "Te3": -0.76}, "mean_basin_volumes_Å3": {"Mn": 14.0, "Nb": 17.2, "Te": 38.3}}, "ground_state": {"method": "r²SCAN+rVV10", "program": "our DFT code", "energy_above_hull_meV_per_atom": 93, "magnetic_order": "antiferromagnetic"}, "notes_on_the_results": {"notes": ["The remaining notes are on the crystal's structure and ground state.", "Calculated moments can open a gap as narrow as this crystal's in one that is really a metal, as r²SCAN's do in TaSe₂, though a real gap may also be wider."]}, "run_times": {"this_property": ["Our DFT code, r²SCAN+rVV10 single point with Bader charges (24 atoms, 60 k-points, spin-polarised): 93 s on 16 vCPUs (AMD EPYC)."]}}